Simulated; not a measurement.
{"formula": "MgCr3(SO4)6", "space_group": "R3", "property": "Bader charges", "method": {"name": "r²SCAN+U (U = 1 eV on Cr), with Bader's analysis of the density", "program": "our DFT code", "known_error": "In our tests on over 100 crystals, our DFT code's and VASP's mean charges of an element differed by 0.01 e in the median, and by about 0.3 e at most, in perchlorates, where our DFT code's match a calculation with all the electrons."}, "notes": ["Sites are numbered by element in the order of the structure's list, and are given only where an element's atoms differ by 0.05 e or more.", "A Bader charge is not an oxidation state: in a salt it's usually smaller, and in an alloy it also counts how the atoms share the space.", "Our own script averages the atoms' charges, and gives any maximum of the density on a bond between two like atoms of a non-metal or metalloid to those atoms.", "The remaining notes are on the crystal's structure and ground state.", "In our tests on oxides, the gap in r²SCAN with a U missed measured ones by 0.5 eV on average, and was about as often too wide as too narrow.", "r²SCAN+U can choose the wrong magnetic order, or give one to a crystal that really has none."], "values": {"mean_charges_e": {"Mg": 1.8, "Cr": 2.08, "S": 4.14, "O": -1.37}, "charges_of_unlike_sites_e": {"Cr1": 2.03, "Cr2": 2.16, "Cr3": 2.05, "O1": -1.44, "O2": -1.42, "O3": -1.31, "O4": -1.37, "O5": -1.38, "O6": -1.36, "O7": -1.36, "O8": -1.32}, "mean_basin_volumes_Å3": {"Mg": 4.6, "Cr": 7.5, "S": 3.4, "O": 15.0}}, "structure": {"cell": {"a": 8.126, "c": 22.241}, "sites": [["Mg", "3a", 0, 0, 0.0002], ["Cr", "3a", 0, 0, 0.2055], ["Cr", "3a", 0, 0, 0.5108], ["Cr", "3a", 0, 0, 0.7138], ["S", "9b", 0.0422, 0.6683, 0.7758], ["S", "9b", 0.0459, 0.3746, 0.2734], ["O", "9b", 0.021, 0.8056, 0.053], ["O", "9b", 0.039, 0.2155, 0.9448], ["O", "9b", 0.082, 0.2182, 0.5604], ["O", "9b", 0.0983, 0.2317, 0.2563], ["O", "9b", 0.1405, 0.459, 0.331], ["O", "9b", 0.1664, 0.7075, 0.4361], ["O", "9b", 0.1902, 0.7531, 0.8232], ["O", "9b", 0.1913, 0.7484, 0.1288]], "relaxed_in": "r²SCAN+U (U = 1 eV on Cr)", "starting_structure": "a calculated one from the Materials Project"}, "ground_state": {"method": "r²SCAN+U", "program": "our DFT code", "energy_above_hull_meV_per_atom": 13, "magnetic_order": "ferromagnetic"}, "notes_on_the_results": {"notes": ["The basins leave out 4% of the cell, where the density is under 0.001 electrons per bohr³."]}, "run_times": {"this_property": ["Our DFT code, r²SCAN+U single point with Bader charges (34 atoms, 98 k-points, spin-polarised): 75 s on 16 vCPUs (AMD EPYC)."]}}